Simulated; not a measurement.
{"formula": "Cd2OS", "space_group": "Cm", "property": "electronic permittivity and Born charges", "method": {"name": "HSE06 perturbation theory, with the ions held, on the structure from r²SCAN", "program": "dft", "known_error": "In our tests of HSE06 on 19 crystals without moments, the electronic permittivity was typically 2% from the measured one, and at worst 35% too low."}, "notes": ["The structure's stability wasn't tested in HSE06.", "The remaining notes are on the crystal's structure and ground state.", "The gap of an oxide of Zn, Cd, In or tetravalent Sn in r²SCAN is often half the real one."], "caution": "Some of these results are doubtful; see the notes after them.", "values": {"electronic_permittivity": null, "refractive_index": null, "principal_refractive_indices": null, "birefringence": null, "reflectance_below_the_gap": null, "electronic_polarisability_Å3_per_formula_unit": null, "electronic_permittivity_tensor": null, "born_charges_e": null}, "structure": {"cell": {"a": 12.881, "b": 3.899, "c": 6.564, "beta": 102.65}, "sites": [["Cd", "2a", 0, 0, 0], ["Cd", "2a", 0.2127, 0, 0.697], ["Cd", "2a", 0.4479, 0, 0.4121], ["Cd", "2a", 0.7349, 0, 0.1439], ["O", "2a", 0.1714, 0, 0.003], ["O", "2a", 0.9079, 0, 0.2484], ["S", "2a", 0.4148, 0, 0.7768], ["S", "2a", 0.6493, 0, 0.4601]], "relaxed_in": "r²SCAN", "starting_structure": "a calculated one from the Alexandria database"}, "ground_state": {"method": "r²SCAN", "program": "dft", "energy_above_hull_meV_per_atom": 82, "magnetic_order": "none"}, "notes_on_the_results": {"notes": ["The numbers that follow are only as calculated, and are too unsure to count as results. The response to a field didn't converge with the k-points of our usual mesh, and no finer one was run.", "Electronic permittivity ε∞, with the ions held: 5.09 along b, and from 5.11 to 5.14 in the plane of a and c, with a mean of 5.11. Well below the gap and above the vibrations, the mean gives a refractive index of 2.261, and the birefringence is 0.011.", "Born charges in e, as means over directions, with their range over an element's sites: Cd +2.21 to +2.39, O −2.55 to −2.52, S −2.10 to −2.06.", "Where the gap without exact exchange is narrow or closed, as it is here, HSE06's electronic permittivity can be far off.", "The remaining notes are on the crystal's structure and ground state.", "Another structure of this formula, one from Alexandria in space group I-42d, lies 10 meV per atom below the crystal."]}, "run_times": {"this_property": ["HSE06 single point (8 atoms, 60 k-points): 19 s on 16 vCPUs (AMD EPYC).", "HSE06 DFPT permittivity and Born charges with their ground state (8 atoms, 60 k-points): 15 min on 16 vCPUs (AMD EPYC).", "Together these used 4.0 vCPU-hours."]}}